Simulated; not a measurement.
{"title": "A matched pair for the selective deposition of Ru: Ru(cymene)(chd), with BuSH as the inhibitor, on TiN(100) and on SiO₂", "precursor": "Ru(cymene)(chd) [(1,3-cyclohexadiene)(p-cymene)ruthenium]", "inhibitor": "BuSH [butanethiol]", "co-reactant": "H₂ [hydrogen]", "series": ["Selective deposition: each precursor, after BuSH [butanethiol], on two surfaces. The first is bare TiN(100), and the second is amorphous SiO₂ with 4.1 OH per nm²", "Selective deposition: Ru(cymene)(chd) [(1,3-cyclohexadiene)(p-cymene)ruthenium], after each inhibitor, on two surfaces. The first is bare TiN(100), and the second is amorphous SiO₂ with 4.1 OH per nm²"], "method": "Plane-wave PAW DFT, on periodic slabs. Learned potentials quenched any glass and proposed the poses and paths, and r²SCAN+rVV10 refined the lowest, so it gives the structures, bond lengths and charges. The other functionals' energies are single points on those structures, with hybrids only where the slab has a gap. A lower pose or path may exist, and only a few sorts of first reaction were searched. On a layer those were up to three sorts at what is left of the surface, and one attack on the inhibitor.", "known_errors": "Such calculations failed our test of whether they predict a measured selectivity. A kinetic rule, which we fixed beforehand, turned their energies into a call of growth on one surface, on the other, or with no selectivity. It was right for 22 of 50 published cases (44%), where always saying “no selectivity” is right for 25. Of the 25 selective cases it got 6 and had 3 backwards, and it called 9 of the other 25 selective. Where all the functionals agreed it was right for 19 of 38. On 24 further cases it got 11, as does that same guess. This tests the slabs, the energies and that rule together, and says nothing of any one energy's accuracy. The simpler comparisons of rates that are given here weren't tested themselves, and neither they nor the methods' agreement should be read as a forecast of whether or where a film grows. Each surface is one small, ideal patch, which is taken to stay as it is. A rate is that of the most reactive site that was found, however scarce, so a face with few such sites can seem as reactive as one with many. Steps, grain boundaries, dirt, later reactions, the precursor's decomposition in the gas and the growth of nuclei are left out, so a ratio of first steps' rates isn't a film's selectivity. This method's transition states missed our check against measurements: r²SCAN+rVV10 put 18 of 19, mostly of small molecules on silicon and metals, lower against the gas than experiments do, and was off by 0.38 eV on average (76% of their mean size, or 3.7 decades in a rate at 250 °C), and rev-vdW-DF2 by 0.30 eV (59%). A second check judged r²SCAN+rVV10's mean errors by pass marks that we fixed beforehand. Its measurements are mostly of small molecules, and its desorptions mostly of weakly bound ones, near 200 K. The 55 free-energy barriers to desorption from metals were 22% off, mostly too high, which passes, but is no better than guessing one value for all (rev-vdW-DF2 was 30% off, mostly too low, and misses). Without Au and Ag r²SCAN+rVV10's error is 32%, which would miss. The 31 on bare oxides and graphite were 18% off, which passes (rev-vdW-DF2 was 29% off, and misses). The 20 prefactors of desorption were 1.5 decades off, mostly too high, which only just passes, but is no better than guessing one value for all. The 16 free-energy barriers to a first reaction on metals were 26% off, mostly too low, which misses (rev-vdW-DF2 was 26% off, mostly too low, and misses). The 14 free-energy barriers to a layer's decomposition on metals were 51% off, mostly too high, which misses, and is no better than guessing one value for all (rev-vdW-DF2 was 50% off, and misses). The worst was four times too high, in a perfect layer that left its fragments no free site, and 3 more layers gave no value. The 10 chances that a precursor reacts at a collision were 4.2 decades off, too high in 8, which misses, and is no better than guessing one value for all (rev-vdW-DF2 was 4.0 decades off, too high in 8, and misses). About half of those references are our estimates from the dose that saturates a face, whereas the calculation is for its best site. The 12 chances that H₂ or CH₄ reacts at a collision with a metal were 1.6 decades off, too high in 12, which passes (rev-vdW-DF2 was 1.0 decades off, too high in 10, and passes). The 43 full layers' densities were 27% off, which misses. On metals the outcome was right for 42 of 43 molecules that react on heating, and 18 of 27 that leave whole, which misses. Another 5 of its slowest cases hadn't ended. No rate was checked for a precursor of Mo, Ru or Hf, on a native oxide, or for any precursor on a layer. The SiO₂ slab isn't in its lowest form. The values here count from the slab as it was prepared, unless they say otherwise.", "definitions": "Energies are electronic ones, in eV, with no zero-point term. A binding energy, a top and a reaction energy count from the surface and the molecule apart, and are negative where they lie lower. A reaction's top is its highest saddle, or what stands in for one, and its products may lie higher still. Its barrier is that top above the whole molecule's bound state, as it's given. No barrier was searched between that state and the gas or a path's start, so the desorption barrier is taken as the binding's size. A reaction's values are those of the site where its path was followed, and its product may lie lower at another. A table of the fastest reaction's rates takes each method's own fastest at each temperature. But on a layer each reaction's way in from the gas was followed too, and gives the top where it's the harder step. A layer's loss counts from the intact layer, with any co-reactant apart. It's that of one of the better-held molecules, so a weaker one may go sooner, and the last ones later. A method that has no value for it is given r²SCAN+rVV10's in the fates. Those and the uptakes are a freshly dosed layer's, before any co-reactant. A star marks what is bound to the surface, and ·H a molecule or ligand that has taken up a hydrogen.", "rates": {"about": "Rates are by transition-state theory, from each named method's energies on r²SCAN+rVV10's structures, with a value for each temperature. The spread is the range of the methods' logarithms. rev-vdW-DF2 and optB88-vdW are close kin, so their agreement shows little. Gases are ideal, with their translation, rigid rotation, symmetry number and spin. Calculated vibrations are r²SCAN+rVV10's harmonic ones, of the whole molecule and of the surface's light atoms that it engages. A small imaginary one counts as real, and any under 50 cm⁻¹ is raised to that. Estimated vibrations come from a rule of ours, which turns a gas's rigid motions into soft vibrations and is fitted to calculated ones, so their prefactors are only typical ones. On 919 calculated states, most of them outside that fit, it misses the free energy's thermal part by 12% on average (about 13-fold in a rate at 280 °C), and by far more with bulky ligands, so it's shifted to match a like calculated state where there is one. For a bulky precursor that is bonded or reacting on an insulator's layer, that shift instead comes from fits of ours to how tightly its structure is held, made on about 4,000 calculated states. With each face left out in turn, they miss those states' thermal part by 5% on average (about threefold in a rate at 250 °C). They're less sure in the most crowded states, and at a top that is no saddle. On a conductor's layer the same fits are used, and are less sure, since they were made on insulators. They're corrected there by half of their mean miss on the clean face, for that precursor or else for others. Every site is taken to cover 0.2 nm², to match the calculated one, to ignore its neighbours and to trap each molecule that strikes it while it's empty. Desorption follows from that by detailed balance. “At once” marks a constant over kT/h, about 10¹³ s⁻¹, where this theory fails and no spread is given. A reaction's rate is how fast an unreacted site is converted for good, if that were its only reaction. A product can fall back until its by-product leaves, or until a further step uses it up, which is assumed to take a second. Only the time that a site spends unreacted is counted, so a rate can exceed that step's. A layer's group that leaves as a molecule counts as lost only once it's in the gas. An H atom that splits off an arriving molecule on a metal is assumed not to return. The rate includes the wait for a molecule, so it can't exceed the collisions, and methods that all reach that limit may still differ on the barrier. Tunnelling, other conformers and a weakly bound molecule's free gliding are left out, so the spread isn't the whole error. These are single steps on an ideal face, and not rates of growth.", "celsius": [150, 250, 350], "pressures_Pa": {"precursor": 10, "inhibitor": 100, "co-reactant": 100}}, "surfaces": {"TiN(100)": {"is": "bare TiN(100)", "work_function_eV": {"r²SCAN+rVV10": 2.79}}, "SiO₂": {"is": "amorphous SiO₂ with 4.1 OH per nm²", "note": "This is one patch of 1.5 nm² of one glass, whose sites differ from each other and from other patches'. It has strained small rings, and hollows about 5 Å deep.", "slab's_band_edges_from_the_vacuum_eV": {"r²SCAN+rVV10": {"highest_filled": -8.15, "lowest_empty": -1.93}, "HSE06-D3(BJ)": {"highest_filled": -9.09, "lowest_empty": -1.75}}}}, "precursor_on_the_clean_surfaces": {"SiO₂": {"cell": "1.45 nm², 101 atoms before the gas, 1×1 k-points and 540 eV", "whole_molecule": {"held_by": "no bond or hydrogen bond, going by distances", "shortest_distances_Å": {"its Ru to the face's H": 2.72}, "its_most_stretched_bond": "Ru–C, by 3%", "bader_charge_of_the_bound_molecule_e": 0.1, "binding_energy_eV": {"r²SCAN+rVV10": -1.28, "rev-vdW-DF2": -1.12, "optB88-vdW": -1.56, "HSE06-D3(BJ)": -1.37, "ωB97M-V": -1.41, "spread": "0.44 eV (34%)"}, "vibrations": "calculated"}, "fastest_reaction_by_r²SCAN+rVV10_at_250_C": {"equation": "O–H* + Ru(cymene)(chd) → O–Ru(cymene)(chd·H)*", "doubts": ["Some of these results are doubtful; see the notes after them."], "sort": "addition of the face's O–H to its chd ligand and its Ru", "lengths_at_its_top_Å": {"O–H, parting": 2.16, "H–C, forming": 1.1, "Ru–O, forming": 3.05}, "bader_charge_of_the_gas's_atoms_at_its_end_e": 0.79, "reaction_energy_eV": {"r²SCAN+rVV10": -1.26, "rev-vdW-DF2": -1.03, "optB88-vdW": -1.51, "HSE06-D3(BJ)": -1.16, "ωB97M-V": -1.32, "spread": "0.48 eV (38%)"}, "vibrations": "calculated", "log10_prefactor_per_second_at_250_C": 12.0, "notes_on_the_results": {"doubts": ["By r²SCAN+rVV10 at 250 °C its product mostly falls back, so its rate rests on the assumed further step, and would be higher if that is quicker.", "Its saddle is very loose, or another motion's."]}}, "other_reactions": [{"equation": "O–H* + Ru(cymene)(chd) → O–Ru(chd)(cymene·H)*", "doubts": ["Some of these results are doubtful; see the notes after them."], "notes_on_the_results": {"doubts": ["At 250 °C its product mostly falls back.", "A path with a saddle 0.20 eV lower was passed over, for its poorer product or its other stages.", "Its reaction energy is that of a lower form of the product, to which no way was calculated."]}}, {"equation": "Ru(cymene)(chd) → Ru(cymene)* + chd, with further changes of bonds", "doubts": ["Some of these results are doubtful; see the notes after them."], "notes_on_the_results": {"doubts": ["Its saddle is very loose, or another motion's.", "Bonds other than its own changed too, and the energies include that."]}}]}}, "inhibitor_on_the_clean_surfaces": {"TiN(100)": {"cell": "1.16 nm², 104 atoms before the gas, 3×3 k-points and 510 eV", "whole_molecule": {"held_by": "1 bond between its S and the face's Ti", "shortest_distances_Å": {"its S to the face's Ti": 2.68}, "bader_charge_of_the_bound_molecule_e": -0.04, "binding_energy_eV": {"r²SCAN+rVV10": -1.06, "rev-vdW-DF2": -0.93, "optB88-vdW": -1.07, "spread": "0.14 eV (13%)"}, "vibrations": "calculated", "desorption": {"log10_prefactor_per_second_at_250_C": 17.6, "log10_rate_constant_per_second": {"r²SCAN+rVV10": [6.0, 8.3, 9.8], "rev-vdW-DF2": [9.6, 10.8], "optB88-vdW": [5.9, 8.2, 9.7]}}}, "fastest_reaction_by_r²SCAN+rVV10_at_250_C": {"equation": "BuSH → SBu* + H*, by S–H scission, with the H going to the face's N", "doubts": ["Some of these results are doubtful; see the notes after them."], "sort": "scission of its S–H bond at the face's N", "lengths_at_its_top_Å": {"S–H, parting": 1.55, "H–N, forming": 1.45}, "bader_charge_of_the_gas's_atoms_at_its_end_e": -0.27, "vibrations": "calculated and estimated", "log10_prefactor_per_second_at_250_C": 13.4, "notes_on_the_results": {"doubts": ["By r²SCAN+rVV10 at 250 °C its H could return within a second, so its rate holds only if that H is carried off."]}}, "other_reactions": [{"equation": "BuSH → SBu* + H*, by S–H scission, on the face's metal atoms"}, {"equation": "BuSH → SH* + C₄H₉*"}]}, "SiO₂": {"cell": "1.45 nm², 101 atoms before the gas, 1×1 k-points and 540 eV", "whole_molecule": {"held_by": "2 hydrogen bonds between its S and the face's H", "shortest_distances_Å": {"its S to the face's H": 2.17}, "bader_charge_of_the_bound_molecule_e": 0.09, "binding_energy_eV": {"r²SCAN+rVV10": -0.94, "rev-vdW-DF2": -0.9, "optB88-vdW": -1.14, "HSE06-D3(BJ)": -1.03, "ωB97M-V": -0.94, "spread": "0.24 eV (26%)"}, "vibrations": "calculated", "desorption": {"log10_prefactor_per_second_at_250_C": 17.4, "log10_rate_constant_per_second": {"r²SCAN+rVV10": [9.5, 10.8], "rev-vdW-DF2": [8.1, 9.9, 11.1], "optB88-vdW": [5.2, 7.5, 9.1], "HSE06-D3(BJ)": [6.5, 8.6, 10.0], "ωB97M-V": [9.5, 10.8]}}}, "fastest_reaction_by_r²SCAN+rVV10_at_250_C": {"equation": "OH* + BuSH → SBu* + H₂O", "sort": "condensation of its S–H with the face's O–H group", "lengths_at_its_top_Å": {"S–H, parting": 1.68, "Si–O, parting": 1.74, "H–O, forming": 1.16, "Si–S, forming": 2.47}, "desorption_barrier_of_the_by_product_eV": {"r²SCAN+rVV10": 0.2, "rev-vdW-DF2": 0.06, "optB88-vdW": 0.13, "HSE06-D3(BJ)": 0.06, "ωB97M-V": 0.17, "spread": "0.14 eV (70%)"}, "vibrations": "calculated", "log10_prefactor_per_second_at_250_C": 11.9}, "other_reactions": [{"equation": "BuSH → SBu* + H*, by S–H scission, opening one of the face's Si–O bonds", "notes_on_the_results": {"doubts": ["At 250 °C its product mostly falls back.", "A path with a saddle 0.12 eV lower was passed over, for its poorer product or its other stages."]}}]}}, "inhibitor_layers": {"TiN(100)": {"form": "a layer of C₄H₉S from BuSH, held by S–Ti bonds (BuSH → C₄H₉S* + ½ H₂)", "doubts": ["Some of these results are doubtful; see the notes after them."], "molecules_in_the_cell": 10, "molecules_per_nm2": 5.6, "bonds_to_the_face": {"S–Ti": {"for_each_molecule": 1.8, "mean_Å": 2.59}}, "share_of_the_face_hidden_from_above": 1.0, "widest_opening_from_above_Å": 0.1, "widest_opening_with_one_missing_Å": 0.3, "energy_of_adding_the_first_eV": {"r²SCAN+rVV10": -1.57, "rev-vdW-DF2": -1.33, "optB88-vdW": -1.49, "spread": "0.24 eV (15%)"}, "loss_by_heat": {"equation": "C₄H₉S* → C₄H₉* + S*", "doubts": ["Like thiolates on this face pass their alkyl to a neighbour's S, over far lower tops. No such path was calculated here, so the layer may go sooner than this.", "Some of these results are doubtful; see the notes after them."], "reaction_energy_eV": {"r²SCAN+rVV10": 2.25, "rev-vdW-DF2": 2.47, "optB88-vdW": 2.38, "spread": "0.22 eV (10%)"}, "vibrations": "calculated and estimated", "notes_on_the_results": {"doubts": ["By r²SCAN+rVV10 at 250 °C its product mostly falls back, so its rate of crossing is an upper limit on its decomposing by this path.", "A stretch of its way has no located saddle, and a higher one may lie there.", "In C₄H₉S* → C₄H₉* + S* nothing was followed to the gas. Its products lie where the path ended, which may be far above their lowest places. So the molecule may decompose nearly as fast as it crosses that top.", "The layer is crowded, in that its weakest molecule gains up to 0.6 eV less than a lone one in r²SCAN+rVV10. Any one molecule's loss can relieve that, so a fast loss may only thin the layer."]}}, "loss_by_H₂": {"equation": "C₄H₉S* + H₂ → BuSH + H* (one of its paths)", "doubts": ["Some of these results are doubtful; see the notes after them."], "vibrations": "calculated", "notes_on_the_results": {"doubts": ["A stretch of its way has no located saddle, and a higher one may lie there.", "This is of H₂'s binding. No bound state of the whole molecule was found.", "The layer is crowded, in that its weakest molecule gains up to 0.6 eV less than a lone one in r²SCAN+rVV10. Any one molecule's loss can relieve that, so a fast loss may only thin the layer."]}}, "notes_on_the_results": {"doubts": ["The program warned of the cell with 8 molecules (density in vacuum).", "The program warned of the cell with 10 molecules (density in vacuum).", "The program warned of the cell with 11 molecules (density in vacuum)."]}}, "SiO₂": {"form": "a layer of C₄H₉S from BuSH, held by S–Si bonds, in place of some of the face's OH (BuSH + OH* → C₄H₉S* + H₂O)", "molecules_in_the_cell": 5, "molecules_per_nm2": 3.4, "height_Å": 3.5, "bonds_to_the_face": {"S–Si": {"for_each_molecule": 1.0, "mean_Å": 2.11}}, "share_of_the_face_hidden_from_above": 0.94, "widest_opening_from_above_Å": 1.6, "widest_opening_with_one_missing_Å": 2.4, "face's_protons_left_in_the_cell": {"O–H": 1}, "energy_of_adding_the_first_eV": {"r²SCAN+rVV10": 0.24, "rev-vdW-DF2": 0.19, "optB88-vdW": 0.06, "HSE06-D3(BJ)": 0.06, "ωB97M-V": 0.2, "spread": "0.18 eV (75%)"}, "notes_on_the_results": {"doubts": ["By r²SCAN+rVV10 this form wouldn't be taken up in 100 s at 100 Pa and then stay for a second, between 100 and 300 °C, so the layer may not form.", "At 200 °C, with the inhibitor at 100 Pa and what it gives off at 0.1 Pa, this layer's free energy is about 1.7 eV a cell above that of the clean face, by r²SCAN+rVV10 and a lone molecule's thermal terms. So it would fill only with more of the inhibitor, or less of that gas."]}}}, "precursor_on_a_full_layer": {"TiN(100)": {"cell": "1.78 nm², with 300 atoms in the slab and its layer, 2×2 k-points and a cutoff of 510 eV", "whole_molecule": {"held_by": "no bond or hydrogen bond, going by distances", "shortest_distances_Å": {"its H to an inhibitor's C": 2.68}, "height_of_its_Ru_above_the_undisturbed_layer's_highest_heavy_atom_Å": 4.1, "bader_charge_of_the_bound_molecule_e": 0.0, "binding_energy_eV": {"r²SCAN+rVV10": -0.54, "rev-vdW-DF2": -0.49, "optB88-vdW": -0.75, "spread": "0.26 eV (48%)"}, "vibrations": "estimated", "desorption": {"log10_rate_constant_per_second": {"r²SCAN+rVV10": ["at once", "at once", "at once"], "rev-vdW-DF2": ["at once", "at once", "at once"], "optB88-vdW": [11.3, 12.8, "at once"]}}}, "notes_on_the_results": {"doubts": ["The search met a form of the layer that lies 0.61 eV below the one that it was given, and its energies count from that."]}}, "SiO₂": "It wasn't calculated, since this layer isn't shown to stay at any of these temperatures, by any of the methods."}, "precursor_on_a_layer_with_one_molecule_missing": {"TiN(100)": {"cell": "1.78 nm², with 286 atoms in the slab and its layer, 2×2 k-points and a cutoff of 510 eV", "whole_molecule": {"held_by": "no bond or hydrogen bond, going by distances", "shortest_distances_Å": {"its H to an inhibitor's H": 2.18}, "height_of_its_Ru_above_the_undisturbed_layer's_highest_heavy_atom_Å": 2.8, "bader_charge_of_the_bound_molecule_e": 0.01, "binding_energy_eV": {"r²SCAN+rVV10": -0.68, "rev-vdW-DF2": -0.61, "optB88-vdW": -0.94, "spread": "0.33 eV (49%)"}, "vibrations": "estimated", "desorption": {"log10_rate_constant_per_second": {"r²SCAN+rVV10": [12.1, "at once", "at once"], "rev-vdW-DF2": ["at once", "at once", "at once"], "optB88-vdW": [9.0, 11.0, 12.2]}}}, "notes_on_the_results": {"doubts": ["The search met a form of the layer that lies 0.19 eV below the one that it was given, and its energies count from that."]}}, "SiO₂": "It wasn't calculated, since this layer isn't shown to stay at any of these temperatures, by any of the methods."}, "run_times": {"about": "Measured hours of all the calculations that this pair draws on, most of which other records share. A card is a GPU.", "programs": ["dft", "dft", "PET-MAD-S 1.6.0", "dft-python", "simple-dftd3 1.7"], "r²SCAN+rVV10": {"core_hours": 3016.38}, "rev-vdW-DF2": {"core_hours": 211.14}, "optB88-vdW": {"core_hours": 241.45}, "HSE06-D3(BJ)": {"core_hours": 6.09, "card_hours": 0.17}, "ωB97M-V": {"core_hours": 44.03, "card_hours": 0.35}, "searches, and other runs": {"core_hours": 1238.15, "card_hours": 0.36}}}